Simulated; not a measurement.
{"formula": "Rb2MnCl4", "space_group": "I4/mmm", "property": "lattice thermal conductivity", "of": {"temperature_K": 300}, "method": {"name": "the phonons' Boltzmann equation with three-phonon, four-phonon and isotope scattering but none by spins, and wave-like tunnelling between branches, on forces from r²SCAN+U+rVV10", "program": "The DFT code, phono3py 4.13 and FourPhonon 1.3, with our own scripts for the force constants", "known_error": "In our tests near 300 K, some in PBEsol, crystals that were too anharmonic for this method or had imaginary modes came out at 0.3 to 4 times the measured value."}, "notes": ["An element's sites are numbered in the order in which the structure lists them.", "Wavevectors q are in the reciprocal axes of the conventional cell.", "The remaining notes are on the crystal's structure and ground state.", "In our tests on five chlorides and bromides, the gap in r²SCAN with a U was up to 1.5 eV too narrow.", "r²SCAN+U+rVV10 can choose the wrong magnetic order, or give one to a crystal that really has none."], "caution": "Some of these results are doubtful; see the notes after them.", "values": {"conductivity_W_per_m_K": null}, "structure": {"cell": {"a": 5.015, "c": 16.096}, "sites": [["Rb", "4e", 0, 0, 0.3582], ["Mn", "2a", 0, 0, 0], ["Cl", "4c", 0, 0.5, 0], ["Cl", "4e", 0, 0, 0.1576]], "relaxed_in": "r²SCAN+U+rVV10 (U = 1.7 eV on Mn)", "starting_structure": "a measured one from the Crystallography Open Database"}, "ground_state": {"method": "r²SCAN+U+rVV10", "program": "dft", "energy_above_hull_meV_per_atom": 0, "magnetic_order": "antiferromagnetic"}, "notes_on_the_results": {"notes": ["The conductivity isn't settled, since at 300 K the calculated widths of its phonons are on average 10.6% of their frequencies, and we trust this perturbation theory only up to 8%. The fitted force constants give no imaginary phonon.", "The solution itself came to 0.84 W/(m K), as a mean over directions. That and the figures below may be far off, and count as no values. In our tests, crystals that were too anharmonic mostly came out at 0.4 to 0.9 times their measured conductivities, but CuI at 4 times. The force constants were fitted to the forces in 50 randomly displaced supercells, with Born charges found by perturbation theory with PBEsol+U, on the crystal as relaxed in that, with a U of 3.9 eV on Mn.", "By direction, the solution came to 0.95 W/(m K) in the plane of a and b, and 0.62 along c.", "The forces are those of the antiferromagnetic state that was calculated, at 0 K. Its spins then have less symmetry than the crystal, so the fit averages the force constants over their domains, and misses the harmonic forces by 0.6%. Heat that the spins carry is left out, and so is their scattering of phonons. That scattering would lower the lattice's part, above all where the spins are disordered. In our test at 300 K, MnF₂, MnO and MnTe, and NiO and Fe₂O₃ with a U, came out at 0.7 to 1.4 times their measured conductivities, but Cr₂O₃ at 3.4 times.", "The heat capacity is 1.38 MJ/(m³ K). In displacements as large as classical thermal motion's, the cubic forces are 26% of the harmonic ones. The strongest bonds set that figure, which says little of a loosely held atom. Over all the modes, most of which carry little heat, the phonons' widths are on average 10.6% of their frequencies. Four-phonon collisions make 19% of the scattering of those that carry the heat.", "Half of the heat is carried by phonons below 35 cm⁻¹, and nine tenths below 190, in a spectrum that reaches 299. Half is carried by free paths of over 6.5 nm, in modes that hold 1.3% of the heat capacity. Half is carried by phonons that are faster than 2.0 km/s, and half by those that live longer than 3.4 ps. These medians follow whichever modes still carry the heat, so more scattering can raise them.", "By frequency, in steps of 25 cm⁻¹ from zero, the shares of the heat are 36, 25, 6, 5, 3, 7, 5, 5, 2 and 3%, with 3% above 250. By branch, counted from the lowest at each wavevector, the first 6 carry 22, 21, 19, 1, 2 and 1%, and the other 15 together 33%.", "These are the 8 modes with the largest shares of the heat on this mesh of 1,690 wavevectors, each with its number of equivalent wavevectors, its frequency, speed and lifetime, and their joint share: branch 3 at q = (1/13, 0, 1/5), ×8, 23 cm⁻¹, 3.4 km/s, 16 ps, 4.2%; branch 3 at q = (1/13, 0, 0), ×4, 20 cm⁻¹, 3.7 km/s, 18 ps, 3.6%; branch 1 at q = (1/13, 0, 0), ×4, 7 cm⁻¹, 1.5 km/s, 98 ps, 3.2%; branch 3 at q = (0, 0, 1/5), ×2, 17 cm⁻¹, 4.0 km/s, 25 ps, 2.2%; branch 2 at q = (1/13, 0, 1/5), ×8, 15 cm⁻¹, 2.4 km/s, 16 ps, 2.0%; branch 1 at q = (0, 0, 1/5), ×2, 6 cm⁻¹, 1.3 km/s, 200 ps, 1.9%; branch 2 at q = (0, 0, 1/5), ×2, 6 cm⁻¹, 1.3 km/s, 200 ps, 1.9%; branch 1 at q = (1/13, 0, 1/5), ×8, 12 cm⁻¹, 1.9 km/s, 19 ps, 1.6%. The modes nearest Γ also stand for the longer waves that the mesh misses, so their shares, and those of the lowest frequencies, depend on the mesh. The four-phonon rates are sampled at random, so the lifetime and share of a mode that is scattered mostly that way can be far off.", "It would be 22% higher without four-phonon scattering, the same with one isotope of each element, and 1% lower by relaxation times, which treat every collision as resisting the flow. Tunnelling between modes gives 22% of it, or 0.18 W/(m K), which is left out of the shares of the heat above. Our own correction for the longest sound waves, which phono3py's mesh samples poorly, gives 8% of the conductivity. In grains of 100 nm, whose walls scatter every phonon, it is 0.73 W/(m K), or 87% as much. That includes 0.18 W/(m K) of tunnelling, which was calculated again with the walls' scattering added to the modes' widths. Of the heat in those grains, tunnelling aside, half is carried below 43 cm⁻¹ and nine tenths below 195, and the lowest three branches carry 55%. With tunnelling, the conductivity within such a grain is 0.85 W/(m K) along a, 0.85 along b and 0.49 along c. Tunnelling isn't calculated again for the mean values without four-phonon scattering and with one isotope of each element, but is held at 0.18 W/(m K).", "By the fitted force constants, the lowest optical mode at Γ is 55 cm⁻¹, moving the atoms mostly perpendicular to c, with 97% of its kinetic energy on Rb; and the lowest mode of the waves that double the cell, at the zone-boundary point q = (0, 0, 1), is 19 cm⁻¹, moving the atoms mostly perpendicular to c, with 46% of its kinetic energy on Rb, 38% on Cl (20% on Cl1 and 18% on Cl2) and 16% on Mn. Under 40 cm⁻¹ the fit can be off by tens of cm⁻¹, and can hide a weak instability. A mode can be low because its atoms are heavy, so these shares needn't show which atom is held most loosely.", "At 300 K its phonons are strongly damped. Heat then also shifts their frequencies, which is left out, and can change the value by a third or more.", "A separate calculation of its harmonic spectrum, by frozen waves, found no imaginary mode at its own wavevectors.", "The remaining notes are on the crystal's structure and ground state.", "Only estimates put some other structures of this formula higher, so one may still be lower. They rest on stored DFT results in the DFT code's r²SCAN+U, shifted by a fit to the scale of the DFT code's r²SCAN+U+rVV10. Only the shift depends on structures that a learned potential relaxed."]}, "run_times": {"this_property": ["Drawing of randomly displaced supercells: 1 s on 4 vCPUs (AMD EPYC).", "r²SCAN+U+rVV10 single point, 54 runs (spin-polarised): from 11 s (56 atoms, 2 k-points) to 47 s (70 atoms, 6 k-points) on 16 vCPUs (AMD EPYC), summing to 20 min.", "PBEsol+U single point, 2 runs (14 atoms, spin-polarised): 13 s (36 k-points) and 24 s (120 k-points) on 4 vCPUs (AMD EPYC).", "PBEsol+U relaxation (14 atoms, 36 k-points, spin-polarised, 4 steps): 7 s on 16 vCPUs (AMD EPYC).", "PBEsol+U single point with band energies, 2 runs (14 atoms, 120 k-points, spin-polarised): 9 s (bands at 8 k-points) and 13 s (bands at 33 k-points) on 16 vCPUs (AMD EPYC).", "PBEsol+U DFPT permittivity and Born charges with their ground state (14 atoms, 36 k-points, spin-polarised): 2.3 min on 16 vCPUs (AMD EPYC).", "phono3py and FourPhonon, phonon Boltzmann transport with three-phonon scattering and randomly sampled four-phonon processes, after a fit of force constants to given forces (7 atoms, 1,690 three-phonon q-points): 4.7 min on 16 vCPUs (AMD EPYC).", "Together these used 7.3 vCPU-hours."]}}